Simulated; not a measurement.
{"formula": "MoAl5", "space_group": "P6_322", "property": "phonon-limited electrical resistivity", "method": {"name": "Harmonic phonons and their coupling to the electrons by linear response in r²SCAN, without spin–orbit coupling, and then the Boltzmann equation, whose result our own script scales to the converged plasma energy", "program": "dft", "known_error": "In our tests it gave 0.35 to 1.6 times the measured resistivities of 37 compounds, and typically 0.85 times."}, "notes": ["The mesh of phonons stands for a supercell 15 Å wide. The electrons' smearing of 0.4 eV, with which the phonons were calculated, can hide a weak charge-density wave. For the sums over the Fermi surface, the phonons and their coupling were interpolated onto a much denser mesh.", "The resistivity that is given without an axis is the inverse of the conductivity's mean over directions, the mean free path is a mean too, and the plasma energy a root mean square.", "In our tests on 20 superconductors, λ in r²SCAN was typically 1.5 times the value inferred from experiment."], "structure": {"cell": {"a": 4.872, "c": 8.835}, "sites": [["Mo", "2c", "1/3", "2/3", 0.25], ["Al", "2b", 0, 0, 0.25], ["Al", "2d", "1/3", "2/3", 0.75], ["Al", "6g", 0.6626, 0, 0]], "relaxed_in": "r²SCAN", "starting_structure": "a measured one from the Crystallography Open Database"}, "values": {"resistivity_300K_microohm_cm": 12, "resistivity_by_axis_300K_microohm_cm": {"a": 11, "c": 15}, "resistivity_rise_300K_percent_per_K": 0.41, "resistivity_77K_microohm_cm": 0.93, "resistivity_of_8nm_wire_along_best_of_three_axes_300K_microohm_cm": 37, "current_weighted_mean_free_path_300K_nm": 22, "drude_lifetime_300K_fs": 29, "electronic_thermal_conductivity_by_wiedemann_franz_300K_W_per_m_K": 62, "plasma_energy_eV": 3.8, "plasma_energy_by_axis_eV": {"a": 3.9, "c": 3.6}, "root_mean_square_fermi_speed_1e6_m_per_s": 0.72, "states_of_both_spins_at_fermi_level_per_eV_per_atom": 0.16, "electron_phonon_coupling_lambda": 0.16, "transport_electron_phonon_coupling": 0.16, "phonon_energy_below_which_half_of_the_transport_coupling_lies_meV": 29, "phonon_energy_below_which_half_of_the_resistivity_at_77K_lies_meV": 23}, "ground_state": {"method": "r²SCAN", "program": "dft", "energy_above_hull_meV_per_atom": 0, "magnetic_order": "none"}, "notes_on_the_results": {"notes": ["In μΩ cm, the resistivity is 1207 times the transport coupling, λ_tr, over the square of the plasma energy in eV, times 0.88 for how fully 300 K excites the phonons, and times 0.98 for the rest: the current favours the states that scatter least, and the bands change within kT of the Fermi level. The rise with temperature and the value at 77 K are by Ziman's formula, which at 77 K lay 10 to 80% above the full Boltzmann equation in our tests.", "The wire is a square one along a, the best of three directions at right angles, whose walls scatter every electron diffusely. Wires in other directions may differ: in our two tests on cubic metals, they gave up to 7% more in NiAl, and about twice as much in ReO₃.", "The mean free path isn't scaled to the converged plasma energy, and its convergence with the mesh for the Fermi surface wasn't checked. With an eighth of the points on the mesh for the Fermi surface, the resistivity comes out 1% higher, and changes by up to 3% along single directions, and the wire's differs by 1%. The full mesh's density of states is within 3% of the converged one. The phonons' own mesh wasn't refined. At q = (0.5, 0, 0) and q = (0.5, 0, 0.5) in the reciprocal axes of the cell that is given, where a distortion would double the primitive cell, the phonons are merely interpolated, so an instability there could be missed."]}, "run_times": {"this_property": ["r²SCAN single point, 2 runs (12 atoms): 6 s (75 k-points) and 19 s (600 k-points) on 4 vCPUs (AMD EPYC).", "r²SCAN relaxation (12 atoms, 320 k-points, 4 steps): 8 s on 16 vCPUs (AMD EPYC).", "r²SCAN DFPT electron–phonon coupling with its ground state, Boltzmann resistivity and Eliashberg equations (12 atoms, 144 k-points, 18-point q-mesh, 3,888-point fine k- and q-mesh): 65 min on 60 vCPUs (Intel Xeon).", "Together these used 65 vCPU-hours."]}}